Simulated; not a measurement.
{"formula": "AuTi4S8", "space_group": "F-43m", "property": "Bader charges", "method": {"name": "r²SCAN, with Bader's analysis of the density", "program": "our DFT code", "known_error": "In our tests on over 100 crystals, our DFT code's and VASP's mean charges of an element differed by 0.01 e in the median, and by about 0.3 e at most, in perchlorates, where our DFT code's match a calculation with all the electrons."}, "notes": ["A Bader charge is not an oxidation state: in a salt it's usually smaller, and in an alloy it also counts how the atoms share the space.", "Our own script averages the atoms' charges, and gives any maximum of the density on a bond between two like atoms of a non-metal or metalloid to those atoms.", "Electrons between the atoms, as in an electride, count as an atom's unless the density has a maximum there.", "The values leave out spin–orbit coupling."], "structure": {"cell": {"a": 10.104}, "sites": [["Au", "4a", 0, 0, 0], ["Ti", "16e", 0.3795, 0.3795, 0.3795], ["S", "16e", 0.1363, 0.1363, 0.1363], ["S", "16e", 0.6193, 0.6193, 0.6193]], "relaxed_in": "r²SCAN", "starting_structure": "a calculated one from the Alexandria database"}, "values": {"mean_charges_e": {"Au": 0.3, "Ti": 1.84, "S": -0.96}, "mean_basin_volumes_Å3": {"Au": 23.1, "Ti": 9.1, "S": 24.8}}, "ground_state": {"method": "r²SCAN", "program": "our DFT code", "energy_above_hull_meV_per_atom": 54, "magnetic_order": "none"}, "run_times": {"this_property": ["Our DFT code, r²SCAN single point with Bader charges (13 atoms, 7×7×7 k-mesh): 21 s on 4 vCPUs (AMD EPYC)."]}}